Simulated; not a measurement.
{"formula": "MnSiO3", "space_group": "P2_1/c", "property": "relaxed structure and ground state", "method": {"name": "r²SCAN0", "program": "dft", "in_general": "The crystal is relaxed with density functional theory in a plane-wave PAW code, using r²SCAN0, a hybrid of r²SCAN with a quarter of exact exchange, with spin. DFT starts from a learned potential's guess (PET-MAD or PET-OMat) where that lies near the starting structure, and from the starting structure too where the guess goes far. A few collinear magnetic orders are tried wherever a moment survives, and the relaxation keeps the starting symmetry unless such an order lowers it. All this is at 0 K, for perfectly ordered crystals, without zero-point energy, spin–orbit coupling, a Hubbard U or long-range dispersion forces. Here r²SCAN relaxes each crystal first and searches its magnetic orders. r²SCAN0 then relaxes it again on a coarser k-mesh, and its energy is corrected to the usual mesh by the change that r²SCAN shows between the two. In HSE06, where we tested it, that leaves an error of about 2 meV per atom in an insulator, and up to 20 in a metal. Where both functionals give a crystal no moments and a gap of over 0.15 eV, and r²SCAN shows that the coarser mesh displaces its structure, that is corrected in the same way."}, "values": {"volume_Å3_per_atom": 11.33, "density_g_per_cm3": 3.84, "formation_energy_eV_per_atom": -2.766, "band_gap_eV": 5.47, "least_direct_gap_eV": 5.47, "magnetic_order": "antiferromagnetic", "net_spin_moment_μB_per_formula_unit": 0.0, "largest_atomic_spin_moment_μB": 4.26}, "structure": {"cell": {"a": 9.551, "b": 9.185, "c": 5.299, "beta": 102.82}, "sites": [["Mn", "4e", 0.2485, 0.0115, 0.4804], ["Mn", "4e", 0.2489, 0.6489, 0.4837], ["Si", "4e", 0.0503, 0.1653, 0.7996], ["Si", "4e", 0.455, 0.1631, 0.2413], ["O", "4e", 0.1008, 0.2139, 0.1059], ["O", "4e", 0.1227, 0.6595, 0.7699], ["O", "4e", 0.1294, 0.0182, 0.7549], ["O", "4e", 0.3724, 0.6619, 0.1952], ["O", "4e", 0.3799, 0.0075, 0.218], ["O", "4e", 0.397, 0.2397, 0.4802]], "relaxed_in": "r²SCAN0", "starting_structure": "a measured one from the Crystallography Open Database", "before_relaxation": {"space_group": "P2_1/c", "cell": {"a": 9.627, "b": 9.179, "c": 5.298, "beta": 103.29}, "sites": [["Mn", "4e", 0.2465, 0.0181, 0.4757], ["Mn", "4e", 0.249, 0.6507, 0.4809], ["Si", "4e", 0.0498, 0.1646, 0.805], ["Si", "4e", 0.4569, 0.1615, 0.2431], ["O", "4e", 0.1017, 0.2106, 0.1166], ["O", "4e", 0.1226, 0.659, 0.768], ["O", "4e", 0.1294, 0.0185, 0.7544], ["O", "4e", 0.3709, 0.6587, 0.1921], ["O", "4e", 0.3794, 0.0058, 0.2156], ["O", "4e", 0.3976, 0.2367, 0.4846]]}}, "measured": ["Measured at an unlisted temperature: a = 9.627 Å, b = 9.179 Å, c = 5.298 Å and β = 103.29° (Tokonami et al., Mineralogical Journal 9, 424, 1979; COD 1544671). That crystal was made under high pressure. The relaxed volume is 0.5% smaller. In the measured cell, the relaxed fractional coordinates put every atom within 0.07 Å of its measured place."], "notes_on_the_results": {"notes": ["Relaxed MnSiO₃: space group P2_1/c, 40 atoms in the primitive cell, 11.33 Å³ per atom, 3.84 g/cm³", "Neighbours: Mn1 has 6 O (4 at 2.04 to 2.15, 1 at 2.53 and 1 at 2.85 Å) [1 more O at 3.03 Å]. Mn2 has 6 O at 2.12 to 2.29 Å [MnO₆ octahedron, angles 79 to 97°]. Si1 and Si2 have 4 O at 1.59 to 1.65 Å [SiO₄ tetrahedron, angles 103 to 116°]. O1 has 2 Si at 1.65 Å (137° apart) and 1 Mn at 2.85 Å. O2 and O4 have 1 Si at 1.61 Å and 3 Mn at 2.13 to 2.29 Å. O3 and O5 have 1 Si at 1.59 Å and 2 Mn at 2.04 to 2.12 Å. O6 has 2 Si at 1.64 and 1.65 Å (141° apart) and 1 Mn at 2.53 Å. The shortest Mn–Si distance is 2.92 Å, Mn–Mn 3.02 Å and Si–Si 3.07 Å.", "DFT ends in this structure both from the starting structure and from a learned potential's guess. Those two relaxations were in r²SCAN, from whose result r²SCAN0 went on.", "Formation energy: −2.766 eV per atom, from antiferromagnetic δ-Mn (space group Im-3m, not its usual form), Si (space group Fd-3m) and O₂ molecules.", "Magnetism: antiferromagnetic, with no net moment. Spins are opposed in all of the Mn1–Mn2 pairs at 3.02 Å and in all at 3.05 Å. The moments within atomic spheres, whose radii are about 0.4 of each atom's shortest bond and so grow with it, are Mn1 ±4.15, Mn2 ±4.26 μB. r²SCAN searched the magnetic orders from 63 collinear starts, and its best with opposed spins was then relaxed in r²SCAN0, as were parallel spins. In r²SCAN0 it lies 11.8 meV per Mn below them. In r²SCAN itself, the best order with opposed spins lies 27 meV per Mn below parallel spins.", "r²SCAN had relaxed the crystal to 11.57 Å³ per atom.", "Band gap (r²SCAN0): 5.47 eV, direct, at Γ. On this structure r²SCAN's gap is 2.67 eV, and direct."]}, "run_times": {"this_calculation": ["The learned potential PET-OMat, first guess at the structure, which DFT may not use (40 atoms): 13 s on 4 vCPUs (Intel Xeon).", "r²SCAN single point, 22 runs (spin-polarised): from 19 s (40 atoms, 12 k-points) to 5.0 min (40 atoms, 84 k-points) on 4 vCPUs, summing to 23 min.", "r²SCAN single point, 49 runs (spin-polarised): from 6 s (40 atoms, 16 k-points, light settings) to 46 s (40 atoms, 54 k-points, light settings) on 16 vCPUs, summing to 13 min.", "r²SCAN single point, 3 runs (spin-polarised, light settings): from 3 s (80 atoms, 8 k-points) to 4 s (40 atoms, 54 k-points) on one H100 GPU, summing to 11 s.", "r²SCAN relaxation, 8 runs (40 atoms, spin-polarised): from 12 s (16 k-points, 5 steps) to 3.2 min (24 k-points, 17 steps) on 16 vCPUs, summing to 9.7 min.", "r²SCAN relaxation (40 atoms, 20 k-points, spin-polarised, 2 steps): 4 s on one H100 GPU.", "r²SCAN relaxation (40 atoms, 20 k-points, spin-polarised, 2 steps): 52 s on 4 vCPUs (Intel Xeon Platinum 8375C).", "r²SCAN0 single point, 3 runs (40 atoms, spin-polarised): from 77 s (20 k-points) to 2.8 min (12 k-points) on 16 vCPUs, summing to 6.4 min.", "PBEsol+U single point, 2 runs (40 atoms, 6 k-points, spin-polarised): 10 to 16 s each on 4 vCPUs.", "r²SCAN0 single point, 2 runs (40 atoms, 12 k-points, spin-polarised): 6.7 to 7.9 min each on 16 vCPUs (AMD EPYC).", "r²SCAN0 relaxation, 2 runs (40 atoms, 12 k-points, spin-polarised): 3.4 min (6 steps) and 6.5 min (9 steps) on 16 vCPUs.", "r²SCAN single point with band energies, 2 runs (40 atoms, 84 k-points, spin-polarised): 56 s (bands at 5 k-points) and 63 s (bands at 66 k-points) on 16 vCPUs (AMD EPYC).", "Together these used 16 vCPU-hours and 15 s of an H100."]}}